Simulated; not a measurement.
{"property": "adsorption energy", "adsorbate": "NH2", "adsorbate_name": "amino radical", "adsorbate_formula": "H2N", "surface": "bare Ti(0001)", "series": ["Adsorption of NHx on bare Ti(0001), changing the number of H", "Adsorption of the radicals CH3, NH2, OH and F on bare Ti(0001), changing the element", "Adsorption of NH2 on the close-packed faces of bare metals, changing the metal"], "definition": "The energy of the slab with one adsorbate, less those of the relaxed clean slab and the free adsorbate, so that a negative one means binding. It has no zero-point, thermal or spin–orbit term.", "method": "Plane-wave PAW DFT, with a dipole correction and Gaussian smearing of 0.2 eV, extrapolated to none. r²SCAN+rVV10 relaxed the slabs at a cutoff of 570 eV with a shifted 2×2 mesh, and their energies are single points with a Γ-centred 3×3 mesh. rev-vdW-DF2, vdW-DF2 and RPBE each relaxed the lowest structure and its references again, with no search of its own (so a looser form may be lower in it) and with the slab scaled to its own lattice, at 510 eV (570 for vdW-DF2). The free adsorbate is in a box, at Γ with 0.01 eV of smearing. The DFT code's cutoffs are the middle of a smooth edge, and its single points have its search for lower electronic states. Its runs with the adsorbate are spin-polarised, with a free moment.", "slab": "The slab was cut from the bulk crystal, with 4 atomic layers. The lowest 2 are held at the bulk's places. Its cell has 64 Ti, and one adsorbate on one side, which is 0.84 per nm².", "search": "The learned potential PET-MAD with D3 and another learned potential proposed poses from 208 starts and 24 further moves. DFT took a few steps in 8 trials, and went on to relax 6. The search was for the whole molecule, and didn't look for its reactions, whose products may lie much lower. Starts were put in contact, so a barrier may lie between the gas and a structure here.", "known_errors": "Against 21 measured energies of atoms, CH₃, CO and NO on late transition metals, most at a higher coverage than ours, r²SCAN+rVV10 failed our check. It missed them by 0.55 eV on average (23% of their mean), always binding too strongly, and changes between like cases by 0.14 eV (38%). The other methods' errors in the energies were 20% in rev-vdW-DF2, 8% in vdW-DF2 and 8% in RPBE. For CO and NO alone r²SCAN+rVV10's error was 51%, and it put CO on another site on 4 of 5 metals where it is measured on top. Against the RPA on its own structures, on Cu, Ru, Mo and TiN, r²SCAN+rVV10 bound molecules more strongly by 0.42 eV on average (44%, in 38 cases), and atoms and radicals by 0.45 eV (12%, in 17). rev-vdW-DF2 did so by 21% and 13%. In 70 random cases, two searches that were at least as thorough as this one differed by over 0.05 eV in five (by up to 1.2 eV, or about 50%), and in a sixth only one of them found a minimum with the molecule whole. So a lower structure is missed in a few per cent or more. In 25 cases, 1.3 to 2 times the area moved the energy by 0.02 eV on average (1%), and 0.19 at most. On ten metallic faces two more held layers moved CO's and O's energies by 0.06 eV on average (2%), and by 0.13 at most.", "notes": ["This slab's lowest state is magnetic in r²SCAN+rVV10, and more weakly so in RPBE, which wasn't checked against a measurement.", "That magnetism lowers the clean slab by 3.4 eV in r²SCAN+rVV10, which is probably much exaggerated."], "doubts": ["Some of these results are doubtful; see the notes after them."], "adsorption_energy_eV": {"r²SCAN+rVV10": -4.2, "rev-vdW-DF2": -4.38, "vdW-DF2": -3.9, "RPBE": -3.67}, "agreement": "The 4 functionals agree on the sign. They span 0.71 eV, or 17% of r²SCAN+rVV10's value.", "lower_product_from_another_start": {"about": "So in r²SCAN+rVV10 the whole adsorbate is at best metastable. The barrier to this wasn't calculated and may be high, and other products may lie lower.", "binding": "It is split into NH (bonded to the surface's Ti) and H (bonded to the surface's Ti). Within the adsorbate 1 N–H bond opened.", "energy_from_the_same_zero_eV": {"r²SCAN+rVV10": -6.07, "rev-vdW-DF2": -6.14, "vdW-DF2": -5.71, "RPBE": -5.4}}, "in_r²SCAN+rVV10": {"geometry": {"about": "A bond here is a distance within 0.4 Å of the sum of two covalent radii, or 0.3 Å with H.", "binding": "Its N is bonded to 3 Ti of the surface, in a hollow with no atom of the next layer beneath it.", "bonds_to_the_surface": {"adsorbate N (which had bonds to 2 H) to surface Ti": {"ang": [2.16, 2.24, 2.24], "bond_index_ICOBI": [0.42, 0.29, 0.29]}}, "height_of_its_lowest_N_over_the_outermost_Ti_ang": 1.49, "its_most_changed_bonds_free_and_adsorbed_ang": {"N–H": [[1.026, 1.025], [1.026, 1.025]]}, "angles_free_and_adsorbed_deg": {"at its bonded N": [[102.8], [102.1]]}, "largest_move_in_the_slab_but_for_H_ang": {"Ti": 0.11}, "shortest_distance_to_its_periodic_images_ang": 10.12}, "parts_of_the_energy_eV": {"straining_the_slab": 0.06, "straining_the_adsorbate": 0.01, "joining_the_two_in_those_shapes": -4.27}, "rVV10's_term_within_the_whole_eV": -0.14, "bader_charges_e": {"warning": "Some basins in these runs were ill defined or lay off the nuclei, so these charges are less sure than usual.", "net_on_the_adsorbate's_atoms": -0.73, "at_its_closest_bonds_before_and_after": {"adsorbate N (which had bonds to 2 H)": [-0.67, -1.47], "surface Ti": [-0.14, 0.43]}}, "dipole_of_the_free_adsorbate_debye": 1.77, "work_function_clean_and_covered_eV": [4.06, 3.75], "d_band_centre_of_the_clean_site_from_the_fermi_level_eV": {"Ti": 1.1}, "moments_muB": {"free_adsorbate": 1.0, "clean_slab": 0.57, "slab_with_the_adsorbate": 1.89, "of_which_on_the_adsorbate_by_hirshfeld": -0.17, "sum_of_the_slab's_atoms'_sizes_clean_and_covered": [64.8, 62.1]}, "vibrations": {"about": "Harmonic and unscaled. The slab is fixed but for atoms bonded to the adsorbate (unless 6.5 or more times as heavy as their partner), so some modes are partly the slab's. The zero-point change is with all of it fixed. The adsorbed list has only modes with over 12% of their kinetic energy on the adsorbate. Modes against the surface are rough, and those under 100 cm⁻¹ aren't listed.", "free_per_cm": [3455, 3361, 1531], "adsorbed_per_cm": [3387, 3335, 1528, 630, 441, 426, 307, 277, 229, 157, 142, 140, 108], "change_of_zero_point_energy_on_adsorption_eV": 0.13}, "other_relaxed_structures": [{"binding": "Its N is bonded to 3 Ti of the surface, in a hollow with an atom of the next layer beneath it.", "closest_bonds": ["adsorbate N (which had bonds to 2 H) to surface Ti, 2.16 Å", "adsorbate N (which had bonds to 2 H) to surface Ti, 2.25 Å"], "energy_from_the_same_zero_eV": -4.09}], "structure": {"about": "In Å, from the slab's nearest atom, with z along the outward normal.", "cell_ang": [[11.71, 0.0, 0.0], [-5.855, 10.141, 0.0], [0.0, 0.0, 24.0]], "adsorbate": ["N 0.00 1.65 1.39", "H 0.79 1.73 2.03", "H -0.81 1.69 2.02"], "nearest_atoms_of_the_slab": ["Ti 0.00 0.00 0.00", "Ti -1.42 2.59 -0.08", "Ti 1.41 2.59 -0.08", "Ti -2.95 0.02 -0.17", "Ti 2.94 0.02 -0.17", "Ti 0.00 5.16 -0.15", "Ti -1.42 0.89 -2.28", "Ti 1.43 0.89 -2.28", "Ti 0.00 3.45 -2.31", "Ti -4.36 2.56 -0.11"]}}, "as_the_other_functionals_relaxed_it": {"rev-vdW-DF2": {"lattice_longer_by_percent": -0.4, "bond_from_its_N_to_Ti_ang": 2.19}, "vdW-DF2": {"lattice_longer_by_percent": 1.6, "bond_from_its_N_to_Ti_ang": 2.2}, "RPBE": {"lattice_longer_by_percent": 1.4, "bond_from_its_N_to_Ti_ang": 2.17}}, "orbital_levels_from_the_vacuum_eV": {"about": "An empty level within 1.2 eV of the vacuum is left out.", "r²SCAN+rVV10": {"free_adsorbate": {"highest_filled": -7.51, "lowest_empty": -3.56}}}, "notes_on_the_results": {"doubts": ["In rev-vdW-DF2, the DFT code gave the warning unconfirmed_state for the slab with the adsorbate.", "In rev-vdW-DF2, the DFT code gave the warning unconfirmed_state for the clean slab."]}, "runs_below": "They are those on the slab with its adsorbate, and any that ran out of memory. The references' had like inputs, and are left out with their warnings. The first steps were stopped after six on purpose, which the DFT code can call a failure.", "run_times": ["relaxations with a learned potential, and not DFT (67 atoms): 15 s on one shared H100.", "search for poses with the learned potential PET-MAD-S 1.6.0 and D3 (67 atoms): 361 s on 16 vCPUs (AMD EPYC).", "r²SCAN+rVV10 first steps from several poses in the DFT code, 3 runs (67 atoms): 466 to 2,101 s each on 8 vCPUs (AMD EPYC).", "r²SCAN+rVV10 relaxation, 2 runs (67 atoms): 398 to 628 s each on 8 vCPUs (AMD EPYC).", "r²SCAN+rVV10 forces at displaced structures, for vibrations, in the DFT code (67 atoms): 7,619 s on 8 vCPUs (AMD EPYC).", "r²SCAN+rVV10 single point, 4 runs (67 atoms): 422 to 1,129 s each on 16 vCPUs (AMD EPYC).", "rev-vdW-DF2 relaxation, 2 runs (67 atoms): 900 to 951 s each on 8 vCPUs (AMD EPYC, Intel Xeon).", "rev-vdW-DF2 single point, 2 runs (67 atoms): 819 to 967 s each on 16 vCPUs (AMD EPYC).", "vdW-DF2 relaxation, 2 runs (67 atoms): 1,019 to 1,117 s each on 8 vCPUs (AMD EPYC, Intel Xeon).", "vdW-DF2 single point, 2 runs (67 atoms): 544 to 638 s each on 16 vCPUs (AMD EPYC).", "RPBE relaxation, 2 runs (67 atoms): 208 to 604 s each on 8 vCPUs (AMD EPYC, Intel Xeon).", "RPBE single point, 2 runs (67 atoms): 417 to 430 s each on 16 vCPUs (AMD EPYC)."]}